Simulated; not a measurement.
{"formula": "SrAl2Se2S2", "space_group": "Cccm", "property": "lattice thermal conductivity", "of": {"temperature_K": 600}, "method": {"name": "the phonons' Boltzmann equation with three-phonon, four-phonon and isotope scattering, and wave-like tunnelling between branches, on forces from r²SCAN+rVV10", "program": "The DFT code, phono3py 4.13 and FourPhonon 1.3, with our own scripts for the force constants", "known_error": "In our test of r²SCAN near 300 K on 44 crystals that are bonded in three dimensions, it lay typically 13% above single crystals' measured values and 50% above polycrystals', and one in ten was off by a factor of 2."}, "notes": ["Se and S are ordered here on sites with like surroundings, over which a real sample may mix them at random. The conductivity is the ordered model's. Scattering by disorder is left out, so the disordered alloy's may be several times lower, above all where it mixes unlike masses.", "The conductivity is a mean over directions, for the perfect lattice as it is at 0 K, whether or not that survives to this temperature.", "The force constants were fitted to the forces in 100 randomly displaced supercells, with Born charges found by perturbation theory with r²SCAN.", "The strongest bonds set the cubic forces' share, which says little of a loosely held atom.", "The carriers' medians are weighted by the heat that each mode carries, and that of the free path needn't be the product of the other two. These medians follow whichever modes still carry the heat, so more scattering can raise them.", "The carriers' speed along a direction is only its part that way, and the figures that name no direction are of the mean.", "Branches are counted from the lowest at each wavevector.", "The phonons' mesh has 550 wavevectors, and a listed mode's share of the heat is that of all its equivalent wavevectors together. The modes nearest Γ also stand for the longer waves that the mesh misses, so their shares, and those of the lowest frequencies, depend on the mesh.", "Tunnelling between branches is in the conductivity, and is left out of the shares of the heat and of the medians.", "Wavevectors q are in the reciprocal axes of the conventional cell.", "The remaining notes are on the crystal's structure and ground state.", "The gap in r²SCAN+rVV10 is typically 20 to 30% too narrow, by our tests."], "structure": {"cell": {"a": 6.079, "b": 10.658, "c": 10.779}, "sites": [["Sr", "4a", 0, 0, 0.25], ["Al", "8l", 0.0076, 0.2616, 0], ["Se", "8k", 0.25, 0.25, 0.3322], ["S", "8l", 0.231, 0.0893, 0]], "relaxed_in": "r²SCAN+rVV10", "starting_structure": "a calculated one, made by putting other elements into a structure from the Materials Project or the Crystallography Open Database and relaxing it with the learned potential PET-OMat"}, "values": {"conductivity_W_per_m_K": 1.4, "conductivity_by_axis_W_per_m_K": {"a": 2.2, "b": 1.1, "c": 0.98}, "isotopically_pure_conductivity_W_per_m_K": 1.4, "conductivity_in_100_nm_grains_W_per_m_K": 1.2, "conductivity_by_axis_within_one_100_nm_grain_W_per_m_K": {"a": 1.7, "b": 0.98, "c": 0.77}, "frequency_below_which_heat_is_carried_in_100_nm_grains_cm-1": {"50%": 56, "90%": 184}, "percent_of_heat_by_the_lowest_three_branches_in_100_nm_grains": 55, "lattice_thermal_diffusivity_mm2_per_s": 0.89, "isochoric_heat_capacity_MJ_per_m3_K": 1.61, "heat_carriers": {"median_free_path_nm": 11, "median_speed_km_per_s": 2.3, "median_lifetime_ps": 4.7, "percent_of_heat_capacity_that_carries_half_the_heat": 1.1}, "heat_carriers_along_the_best_direction": {"median_speed_km_per_s": 1.8, "median_lifetime_ps": 3.8, "percent_of_heat_capacity_that_carries_half_the_heat": 0.88}, "heat_carriers_along_the_worst_direction": {"median_speed_km_per_s": 1.8, "median_lifetime_ps": 6.2, "percent_of_heat_capacity_that_carries_half_the_heat": 0.29}, "frequency_below_which_heat_is_carried_cm-1": {"50%": 45, "90%": 164}, "percent_of_heat_by_frequency_cm-1": {"0 to 50": 53, "50 to 100": 28, "100 to 150": 7, "150 to 200": 4, "200 to 250": 0, "250 to 300": 0, "300 to 350": 0, "350 to 400": 2, "over 400": 5}, "percent_of_heat_by_branch": {"1": 18, "2": 23, "3": 23, "4": 3, "5": 3, "6": 3, "7 to 42": 27}, "modes_that_carry_the_most_heat": [{"branch": 3, "at": "q = (1/11, 0, 0)", "equivalent_wavevectors": 2, "frequency_cm-1": 29, "speed_km_per_s": 5.5, "lifetime_ps": 48, "percent_of_heat": 7.3}, {"branch": 3, "at": "q = (1/11, 0, 1/5)", "equivalent_wavevectors": 4, "frequency_cm-1": 37, "speed_km_per_s": 4.5, "lifetime_ps": 12, "percent_of_heat": 2.6}, {"branch": 3, "at": "q = (0, 0, 1/5)", "equivalent_wavevectors": 2, "frequency_cm-1": 26, "speed_km_per_s": 4.1, "lifetime_ps": 19, "percent_of_heat": 2.3}, {"branch": 1, "at": "q = (1/11, 0, 0)", "equivalent_wavevectors": 2, "frequency_cm-1": 14, "speed_km_per_s": 2.7, "lifetime_ps": 59, "percent_of_heat": 2.2}, {"branch": 2, "at": "q = (1/11, 0, 1/5)", "equivalent_wavevectors": 4, "frequency_cm-1": 23, "speed_km_per_s": 2.8, "lifetime_ps": 25, "percent_of_heat": 2.1}, {"branch": 2, "at": "q = (0, 0, 1/5)", "equivalent_wavevectors": 2, "frequency_cm-1": 17, "speed_km_per_s": 2.7, "lifetime_ps": 41, "percent_of_heat": 2.1}, {"branch": 2, "at": "q = (1/11, 1/5, 0)", "equivalent_wavevectors": 4, "frequency_cm-1": 24, "speed_km_per_s": 2.9, "lifetime_ps": 21, "percent_of_heat": 1.9}, {"branch": 3, "at": "q = (0, 1/5, 0)", "equivalent_wavevectors": 2, "frequency_cm-1": 27, "speed_km_per_s": 4.2, "lifetime_ps": 15, "percent_of_heat": 1.8}], "heat_capacity_weighted_anharmonic_linewidth_percent_of_frequency": 3.7, "cubic_forces_at_classical_thermal_displacements_percent_of_harmonic": 24, "four_phonon_percent_of_heat_carrying_phonons_scattering": 13, "tunnelling_percent_of_conductivity": 12}, "ground_state": {"method": "r²SCAN+rVV10", "program": "dft", "energy_above_hull_meV_per_atom": 11, "magnetic_order": "none"}, "notes_on_the_results": {"notes": ["The conductivity would be 14% higher without four-phonon scattering, and unchanged in the relaxation-time approximation.", "Our own correction for the longest sound waves, which phono3py's mesh samples poorly, gives 11% of the conductivity.", "The grains' walls are taken to scatter every phonon. The conductivity in grains includes 0.18 W/(m K) of tunnelling, which was calculated again with the walls' scattering added to the modes' widths. The values by axis within one grain include tunnelling.", "Tunnelling isn't calculated again for the mean values without four-phonon scattering and with one isotope of each element, but is held at 0.17 W/(m K).", "By the fitted force constants, the lowest optical mode at Γ is 53 cm⁻¹, with 71% of its kinetic energy on Sr and 26% on Se; and the lowest mode of the waves that double the cell, at q = (0, 0, 1/2), is 34 cm⁻¹, moving the atoms mostly along b, with 45% of its kinetic energy on Se, 27% on Sr, 16% on S and 13% on Al. Under 40 cm⁻¹ the fit can be off by tens of cm⁻¹, and can hide a weak instability. A mode can be low because its atoms are heavy, so these shares needn't show which atom is held most loosely.", "A separate calculation of its harmonic spectrum, by frozen waves, found no imaginary mode at its own wavevectors."]}, "run_times": {"this_property": ["Drawing of randomly displaced supercells: 1 s on 4 vCPUs (AMD EPYC).", "r²SCAN+rVV10 single point, 104 runs: from 6 s (42 atoms, 2×2×2 k-mesh) to 29 s (70 atoms, 12 k-points) on 16 vCPUs (AMD EPYC), summing to 27 min.", "r²SCAN DFPT permittivity and Born charges with their ground state (14 atoms, 32 k-points, further k-points of its own for the field's response): 21 s on 16 vCPUs (AMD EPYC).", "phono3py and FourPhonon, phonon Boltzmann transport with three-phonon scattering and randomly sampled four-phonon processes, after a fit of force constants to given forces (14 atoms, 550 three-phonon q-points): 3.9 min on 16 vCPUs (AMD EPYC).", "Together these used 8.3 vCPU-hours."]}}